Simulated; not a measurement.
{"formula": "AgAuZn2", "space_group": "P4/mmm", "property": "electric field gradients and quadrupole couplings", "method": {"name": "r²SCAN", "program": "dft", "known_error": "These runs use's own PAW data, which differ from the ground state's."}, "notes": ["The gradients are for atoms at rest. Vzz is the tensor's principal value of largest size. A coupling is the size of eQVzz/h, for the isotope's tabulated quadrupole moment Q (Stone, IAEA, INDC(NDS)-0833, 2021).", "Spin–orbit coupling is left out, which can move the gradients at and beside Au. In our tests it moved some heavy elements' by next to nothing, and Bi's in Bi₂Se₃ by over half."], "caution": "Some of these results are doubtful; see the notes after them.", "values": {"sites": {"Ag": {"Vzz_1e21_V_per_m2": 1.65, "asymmetry": 0.0}, "Au": {"Vzz_1e21_V_per_m2": 7.1, "asymmetry": 0.0, "Vzz_axis": "along c", "isotope": "197Au", "quadrupole_coupling_size_MHz": 93.9, "highest_NQR_line_MHz": 46.9}, "Zn": {"Vzz_1e21_V_per_m2": -0.91, "asymmetry": 0.85, "isotope": "67Zn", "quadrupole_coupling_size_MHz": 2.69, "highest_NQR_line_MHz": 0.729}}}, "structure": {"cell": {"a": 4.288, "c": 3.382}, "sites": [["Ag", "1a", 0, 0, 0], ["Au", "1c", 0.5, 0.5, 0], ["Zn", "2e", 0, 0.5, 0.5]], "relaxed_in": "r²SCAN", "starting_structure": "a calculated one from the Open Quantum Materials Database"}, "ground_state": {"method": "r²SCAN", "program": "dft", "energy_above_hull_meV_per_atom": 19, "magnetic_order": "none"}, "notes_on_the_results": {"notes": ["By Löwdin's projections in the DFT code, Au's d orbitals hold 9.78 electrons, and dxy + dx²−y² − (dxz + dyz)/2 − dz² is 0.00, with z along the axis of Vzz. These counts move charge from anions to cations, so they compare only between sites with like neighbours, and to about 0.03 electron. A positive imbalance makes Vzz more positive, but uneven p orbitals, which aren't counted, often outweigh it.", "The gradient at Au is less sure than the known error says. Those of linear gold(I) were 11 to 38% too small, and those of square-planar gold(III) up to 1.9 mm/s off, most of all where the measured one is near zero.", "At Ag and Zn, a coarser mesh of k-points may change the gradient by up to a quarter, or by 0.04 × 10²¹ V/m² where it is small.", "Where the asymmetry is near 1, Vzz's sign and axis say little.", "The remaining notes are on the crystal's structure and ground state.", "The crystal lies 19 meV per atom above another structure of this formula, a measured one (COD 2310025) in space group Fm-3m."]}, "run_times": {"this_property": ["r²SCAN single point with electric field gradients (4 atoms, 15,548 k-points): 90 s on 4 vCPUs (Intel Xeon).", "r²SCAN single point with electric field gradients on a coarser k-mesh as a check (4 atoms, 6,272 k-points): 33 s on 4 vCPUs (Intel Xeon).", "r²SCAN single point (4 atoms, 3,380 k-points): 19 s on 4 vCPUs (Intel Xeon).", "Together these used 9.5 vCPU-minutes."]}}